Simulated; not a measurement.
{"formula": "Mg3CdO4", "space_group": "Pmn2_1", "property": "lattice thermal conductivity", "of": {"temperature_K": 300}, "method": {"name": "the phonons' Boltzmann equation with three-phonon, four-phonon and isotope scattering, and wave-like tunnelling between branches, on forces from r²SCAN", "program": "The DFT code, phono3py 4.13 and FourPhonon 1.3, with our own scripts for the force constants", "known_error": "In our test of r²SCAN near 300 K on 44 crystals that are bonded in three dimensions, it lay typically 13% above single crystals' measured values and 50% above polycrystals', and one in ten was off by a factor of 2."}, "notes": ["Mg and Cd are ordered here on sites with like surroundings, over which a real sample may mix them at random. The conductivity is the ordered model's. Scattering by disorder is left out, so the disordered alloy's may be several times lower, above all where it mixes unlike masses.", "The conductivity is a mean over directions, for the perfect lattice as it is at 0 K, whether or not that survives to this temperature.", "The force constants were fitted to the forces in 86 randomly displaced supercells, with Born charges found by perturbation theory with r²SCAN.", "The strongest bonds set the cubic forces' share, which says little of a loosely held atom.", "The carriers' medians are weighted by the heat that each mode carries, and that of the free path needn't be the product of the other two. These medians follow whichever modes still carry the heat, so more scattering can raise them.", "Branches are counted from the lowest at each wavevector.", "The phonons' mesh has 441 wavevectors, and a listed mode's share of the heat is that of all its equivalent wavevectors together. The modes nearest Γ also stand for the longer waves that the mesh misses, so their shares, and those of the lowest frequencies, depend on the mesh.", "Tunnelling between branches is in the conductivity, and is left out of the shares of the heat and of the medians.", "The grains' walls are taken to scatter every phonon. The values by axis within one grain have the bulk crystal's tunnelling.", "An element's sites are numbered in the order in which the structure lists them.", "Wavevectors q are in the reciprocal axes of the conventional cell.", "The remaining notes are on the crystal's structure and ground state.", "The gap in r²SCAN is typically 20 to 30% too narrow, by our tests."], "caution": "The crystal's structure or ground state is in some doubt; see the notes after the results.", "structure": {"cell": {"a": 6.705, "b": 5.798, "c": 5.269}, "sites": [["Mg", "2a", 0, 0.1748, 0], ["Mg", "4b", 0.2488, 0.6642, 0.0006], ["Cd", "2a", 0, 0.8355, 0.5057], ["O", "2a", 0, 0.1978, 0.6256], ["O", "2a", 0, 0.8402, 0.0797], ["O", "4b", 0.2311, 0.3457, 0.127]], "relaxed_in": "r²SCAN", "starting_structure": "a calculated one from the Alexandria database"}, "values": {"conductivity_W_per_m_K": 21, "conductivity_by_axis_W_per_m_K": {"a": 20, "b": 19, "c": 25}, "isotopically_pure_conductivity_W_per_m_K": 22, "conductivity_in_100_nm_grains_W_per_m_K": 9.3, "conductivity_by_axis_within_one_100_nm_grain_W_per_m_K": {"a": 9.1, "b": 7.2, "c": 12}, "frequency_below_which_heat_is_carried_in_100_nm_grains_cm-1": {"50%": 170, "90%": 311}, "percent_of_heat_by_the_lowest_three_branches_in_100_nm_grains": 40, "lattice_thermal_diffusivity_mm2_per_s": 8.7, "isochoric_heat_capacity_MJ_per_m3_K": 2.45, "heat_carriers": {"median_free_path_nm": 200, "median_speed_km_per_s": 3.0, "median_lifetime_ps": 59, "percent_of_heat_capacity_that_carries_half_the_heat": 0.57}, "frequency_below_which_heat_is_carried_cm-1": {"50%": 53, "90%": 256}, "percent_of_heat_by_frequency_cm-1": {"0 to 50": 45, "50 to 100": 29, "100 to 150": 1, "150 to 200": 6, "200 to 250": 9, "250 to 300": 6, "300 to 350": 2, "over 350": 3}, "percent_of_heat_by_branch": {"1": 29, "2": 27, "3": 16, "4": 1, "5": 1, "6": 1, "7 to 48": 26}, "modes_that_carry_the_most_heat": [{"branch": 2, "at": "q = (1/7, 1/7, 1/9)", "equivalent_wavevectors": 8, "frequency_cm-1": 41, "speed_km_per_s": 3.0, "lifetime_ps": 150, "percent_of_heat": 3.4}, {"branch": 3, "at": "q = (1/7, 0, 0)", "equivalent_wavevectors": 2, "frequency_cm-1": 46, "speed_km_per_s": 6.1, "lifetime_ps": 120, "percent_of_heat": 3.4}, {"branch": 1, "at": "q = (0, 1/7, 1/9)", "equivalent_wavevectors": 4, "frequency_cm-1": 34, "speed_km_per_s": 3.0, "lifetime_ps": 220, "percent_of_heat": 3.0}, {"branch": 3, "at": "q = (0, 1/7, 0)", "equivalent_wavevectors": 2, "frequency_cm-1": 53, "speed_km_per_s": 6.0, "lifetime_ps": 86, "percent_of_heat": 2.8}, {"branch": 1, "at": "q = (1/7, 1/7, 0)", "equivalent_wavevectors": 4, "frequency_cm-1": 34, "speed_km_per_s": 3.0, "lifetime_ps": 210, "percent_of_heat": 2.8}, {"branch": 1, "at": "q = (1/7, 0, 1/9)", "equivalent_wavevectors": 4, "frequency_cm-1": 32, "speed_km_per_s": 3.1, "lifetime_ps": 200, "percent_of_heat": 2.7}, {"branch": 2, "at": "q = (0, 1/7, 0)", "equivalent_wavevectors": 2, "frequency_cm-1": 28, "speed_km_per_s": 3.4, "lifetime_ps": 250, "percent_of_heat": 2.6}, {"branch": 2, "at": "q = (1/7, 1/7, 0)", "equivalent_wavevectors": 4, "frequency_cm-1": 37, "speed_km_per_s": 3.3, "lifetime_ps": 170, "percent_of_heat": 2.6}], "heat_capacity_weighted_anharmonic_linewidth_percent_of_frequency": 0.73, "cubic_forces_at_classical_thermal_displacements_percent_of_harmonic": 19, "four_phonon_percent_of_heat_carrying_phonons_scattering": 6, "tunnelling_percent_of_conductivity": 1}, "ground_state": {"method": "r²SCAN", "program": "dft", "energy_above_hull_meV_per_atom": 106, "magnetic_order": "none"}, "notes_on_the_results": {"notes": ["The conductivity would be 7% higher without four-phonon scattering, and 1% lower in the relaxation-time approximation.", "Our own correction for the longest sound waves, which phono3py's mesh samples poorly, gives 17% of the conductivity.", "Tunnelling isn't calculated again for the mean values without four-phonon scattering, with one isotope of each element and in grains, but is held at 0.30 W/(m K).", "By the fitted force constants, the lowest optical mode at Γ is 86 cm⁻¹, moving the atoms mostly along a, with 82% of its kinetic energy on Cd and 12% on O (11% on O3); and the lowest mode of the waves that double the cell, at q = (0, 1/2, 0), is 61 cm⁻¹, moving the atoms mostly along a, with 67% of its kinetic energy on Cd, 17% on O (11% on O3) and 15% on Mg (12% on Mg2).", "A separate calculation of its harmonic spectrum, by frozen waves, found no imaginary mode at its own wavevectors.", "The remaining notes are on the crystal's structure and ground state.", "Another structure of this formula, one built by analogy with a form of Ca₃CdO₄, in space group Cmmm, lies 29 meV per atom below the crystal."]}, "run_times": {"this_property": ["Drawing of randomly displaced supercells: 1 s on 4 vCPUs (AMD EPYC).", "r²SCAN single point, 58 runs: from 8 s (64 atoms, 2×2×2 k-mesh) to 20 s (80 atoms, 2×2×2 k-mesh) on 16 vCPUs (AMD EPYC), summing to 12 min.", "r²SCAN single point, 32 runs: from 16 s (48 atoms, 6 k-points) to 23 s (48 atoms, 2×2×2 k-mesh) on 4 vCPUs (AMD EPYC), summing to 10 min.", "r²SCAN DFPT permittivity and Born charges with their ground state (16 atoms, 72 k-points, further k-points of its own for the field's response): 16 s on 16 vCPUs (AMD EPYC).", "phono3py and FourPhonon, phonon Boltzmann transport with three-phonon scattering and randomly sampled four-phonon processes, after a fit of force constants to given forces (16 atoms, 441 three-phonon q-points): 3.3 min on 16 vCPUs (AMD EPYC).", "Together these used 4.9 vCPU-hours."]}}